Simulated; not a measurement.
{"formula": "CeHf3O8", "space_group": "P-1", "property": "relaxed structure and formation energy", "method": {"name": "r²SCAN", "program": "dft", "known_error": "On oxides and halides in our tests, it missed measured formation enthalpies by 0.07 eV per atom and volumes by 1% on average."}, "notes": ["The values with spin–orbit coupling rest on a further run, with no atom moved. All the others leave it out.", "The hull is built from a list of measured and predicted phases of these elements, in the same method. Most of those were relaxed by a learned potential and then loosely by DFT, which in a few left the potential's cell as it was.", "In our tests the cohesive energies of 22 transition metals missed by 0.4 eV per atom on average, and a compound carries its elements' errors in proportion.", "A label such as Hf1 counts that element's sites, in the structure's order.", "The formation energy is relative to fcc Ce, hcp Hf and O₂ molecules.", "Our list of phases has no other structure of this formula, so none was compared.", "The gap in r²SCAN is typically 20 to 30% too narrow, by our tests."], "values": {"formation_energy_eV_per_atom": -3.719, "energy_above_hull_meV_per_atom": 62, "cohesive_energy_eV_per_atom": 7.53, "band_gap_eV": 2.39, "gap_is_direct": true, "least_direct_gap_eV": 2.39, "density_g_per_cm3": 9.1, "volume_Å3_per_atom": 12.22, "magnetic_order": "none", "formation_energy_with_spin_orbit_eV_per_atom": -3.717, "band_gap_with_spin_orbit_eV": 2.3, "least_direct_gap_with_spin_orbit_eV": 2.3, "dimensions_of_bonding": 3, "is_polar": false, "nearest_neighbours_Å": {"Hf–O": 2.01, "Ce–O": 2.14}, "neighbours": {"Ce": "7 O at 2.14 to 2.44 Å [1 more O at 3.18 Å]", "Hf1, Hf2 and Hf3": "7 O at 2.01 to 2.43 Å", "O1 and O3": "3 Hf at 2.11 to 2.26 Å and 1 Ce at 2.30 to 2.44 Å", "O2": "3 Hf (1 at 2.10, 1 at 2.15 and 1 at 2.43 Å) and 1 Ce at 2.35 Å", "O4": "3 Hf (1 at 2.14, 1 at 2.29 and 1 at 2.36 Å) and 1 Ce at 2.33 Å", "O5 and O7": "2 Hf at 2.01 to 2.20 Å and 1 Ce at 2.14 to 2.20 Å", "O6": "2 Hf at 2.03 and 2.08 Å and 1 Ce at 2.27 Å", "O8": "3 Hf (1 at 2.06, 1 at 2.11 and 1 at 2.19 Å)"}, "shortest_distances_of_other_pairs_Å": {"Hf–Hf": 3.37, "Ce–Hf": 3.43}, "lowest_mixture_of_other_formulas": [{"formula": "HfO2", "space_group": "P2_1/c", "share_of_atoms": 0.75, "formation_energy_eV_per_atom": -3.802, "structure_is_from": "the Materials Project"}, {"formula": "CeO2", "space_group": "Fm-3m", "share_of_atoms": 0.25, "formation_energy_eV_per_atom": -3.718, "structure_is_from": "the Materials Project"}], "energy_above_that_mixture_meV_per_atom": 62}, "structure": {"cell": {"a": 5.239, "b": 5.429, "c": 10.404, "alpha": 89.47, "beta": 88.98, "gamma": 82.34}, "sites": [["Ce", "2i", 0.2369, 0.2131, 0.2633], ["Hf", "2i", 0.2225, 0.7101, 0.4822], ["Hf", "2i", 0.2289, 0.2222, 0.7698], ["Hf", "2i", 0.2333, 0.7095, 0.9865], ["O", "2i", 0.0119, 0.4838, 0.1216], ["O", "2i", 0.0455, 0.9601, 0.1212], ["O", "2i", 0.0505, 0.465, 0.6238], ["O", "2i", 0.065, 0.9808, 0.6203], ["O", "2i", 0.4281, 0.9067, 0.8629], ["O", "2i", 0.4434, 0.8539, 0.3464], ["O", "2i", 0.4483, 0.3687, 0.4094], ["O", "2i", 0.4683, 0.3985, 0.8906]], "relaxed_in": "r²SCAN", "before_relaxation": {"source": "an ordered model of a disordered alloy, made by putting other elements into a structure from the Materials Project or the Crystallography Open Database and relaxing it with the learned potential PET-OMat", "space_group": "P-1", "cell": {"a": 5.274, "b": 5.461, "c": 10.47, "alpha": 89.71, "beta": 89.12, "gamma": 81.44}, "sites": [["Ce", "2i", 0.2323, 0.2066, 0.2658], ["Hf", "2i", 0.2236, 0.7061, 0.4812], ["Hf", "2i", 0.2259, 0.2185, 0.7704], ["Hf", "2i", 0.23, 0.7057, 0.9841], ["O", "2i", 0.0198, 0.4852, 0.1226], ["O", "2i", 0.0475, 0.9604, 0.1201], ["O", "2i", 0.0526, 0.4659, 0.6237], ["O", "2i", 0.0673, 0.9826, 0.6191], ["O", "2i", 0.4196, 0.8891, 0.8538], ["O", "2i", 0.4413, 0.8452, 0.3433], ["O", "2i", 0.4459, 0.3641, 0.412], ["O", "2i", 0.4559, 0.3791, 0.8996]]}}, "notes_on_the_results": {"notes": ["DFT reaches this structure both by itself and after a learned potential has taken the relaxation's first steps. No distortion of lower symmetry was looked for, except any that an order of spins or orbitals brings, so the crystal may be unstable against one.", "Through its 7 O, Ce shares edges with 7 Hf, and corners with 4 Hf. Through its 7 O, Hf1 shares edges with 3 Ce and 4 Hf, and corners with 1 Ce and 3 Hf. Through its 7 O, Hf2 shares edges with 3 Ce and 4 Hf, and corners with 4 Hf. Through its 7 O, Hf3 shares edges with 1 Ce and 6 Hf, and corners with 3 Ce and 1 Hf.", "No moments survive from a start with parallel spins.", "The band gap is direct, at a point near k = (0.36, −0.14, 0). The conduction bands are as low at a point near k = (0.44, −0.31, 0.2), to within 0.01 eV. Here k is in the reciprocal axes of the conventional cell."]}, "run_times": {"relaxation_and_ground_state": ["The learned potential PET-MAD, first guess at the structure, which DFT may not use (24 atoms): 13 s on 4 vCPUs (Intel Xeon).", "r²SCAN single point, 4 runs (24 atoms): from 14 s (24 k-points) to 2.1 min (40 k-points, spin-polarised) on 4 vCPUs, summing to 6.0 min.", "r²SCAN relaxation, 2 runs (24 atoms, 8 steps): 1.7 min (24 k-points) and 2.4 min (40 k-points) on 4 vCPUs.", "r²SCAN single point with band energies (24 atoms, 40 k-points, bands at 132 k-points): 31 s on 16 vCPUs (AMD EPYC).", "r²SCAN single point with band energies (24 atoms, 40 k-points, bands at 31 k-points): 65 s on 4 vCPUs (Intel Xeon Platinum 8488C).", "r²SCAN+SOC single point with band energies (24 atoms, 24 k-points, bands at 16 k-points): 77 s on 16 vCPUs (AMD EPYC).", "Together these used 74 vCPU-minutes."]}}